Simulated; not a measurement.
{"formula": "Ag6InSb", "space_group": "P-6m2", "property": "relaxed structure and formation energy", "method": {"name": "r²SCAN", "program": "dft", "known_error": "On alloys and other crystals with few anions or none in our tests, it missed measured formation enthalpies by 0.05 eV per atom and volumes by 1.5% on average. Its competing phases and elements may have used any of our builds. Put on one zero, their energies agreed within 0.13 meV per atom in nine of ten, but about one magnetic run in fifty ended in another state."}, "notes": ["A learned potential took the relaxation's first steps, and DFT finished it. No distortion of lower symmetry was looked for, except any that an order of spins or orbitals brings, so the crystal may be unstable against one.", "The values with spin–orbit coupling rest on a further run, with no atom moved. All the others leave it out.", "The hull is built from a list of measured and predicted phases of these elements, in the same method. Most of those were relaxed by a learned potential and then loosely by DFT, which in a few left the potential's cell as it was.", "In our tests the cohesive energies of 22 transition metals missed by 0.4 eV per atom on average, and a compound carries its elements' errors in proportion.", "The states at the Fermi level are averaged over about 0.1 eV.", "A label such as Ag1 counts that element's sites, in the structure's order.", "The formation energy is relative to fcc Ag, tetragonal In and rhombohedral Sb.", "Our list of phases has no other structure of this formula, so none was compared."], "values": {"formation_energy_eV_per_atom": 0.005, "energy_above_hull_meV_per_atom": 67, "cohesive_energy_eV_per_atom": 2.77, "band_gap_eV": 0.0, "states_at_fermi_level_per_eV_per_atom": 0.24, "unenhanced_sommerfeld_coefficient_mJ_per_K2_per_mol_of_atoms": 0.57, "density_g_per_cm3": 9.68, "volume_Å3_per_atom": 18.94, "magnetic_order": "none", "formation_energy_with_spin_orbit_eV_per_atom": 0.006, "band_gap_with_spin_orbit_eV": 0.0, "states_at_fermi_level_with_spin_orbit_per_eV_per_atom": 0.24, "dimensions_of_bonding": 3, "is_polar": false, "nearest_neighbours_Å": {"Ag–Ag": 2.92, "Ag–In": 2.97, "Ag–Sb": 3.0}, "neighbours": {"Ag1": "8 Ag (2 at 2.92, 4 at 2.94 and 2 at 3.14 Å), 2 Sb at 3.00 Å and 2 In at 3.03 Å [anticuboctahedron]", "Ag2": "8 Ag (4 at 2.94, 2 at 3.01 and 2 at 3.05 Å), 2 In at 2.97 Å and 2 Sb at 3.03 Å [anticuboctahedron]", "In": "12 Ag (6 at 2.97 and 6 at 3.03 Å) [anticuboctahedron]", "Sb": "12 Ag (6 at 3.00 and 6 at 3.03 Å) [anticuboctahedron]"}, "lowest_mixture_of_other_formulas": [{"formula": "Ag", "share_of_atoms": 0.75}, {"formula": "InSb", "space_group": "F-43m", "share_of_atoms": 0.25, "formation_energy_eV_per_atom": -0.249, "structure_is_from": "the Materials Project"}], "energy_above_that_mixture_meV_per_atom": 67}, "structure": {"cell": {"a": 6.055, "c": 4.774}, "sites": [["Ag", "3j", 0.506, 0.494, 0], ["Ag", "3k", 0.8322, 0.1678, 0.5], ["In", "1a", 0, 0, 0], ["Sb", "1d", "1/3", "2/3", 0.5]], "relaxed_in": "r²SCAN", "before_relaxation": {"source": "a calculated one from the Alexandria database", "space_group": "P-6m2", "cell": {"a": 6.079, "c": 4.869}, "sites": [["Ag", "3j", 0.5046, 0.4954, 0], ["Ag", "3k", 0.8322, 0.1678, 0.5], ["In", "1a", 0, 0, 0], ["Sb", "1d", "1/3", "2/3", 0.5]]}}, "notes_on_the_results": {"notes": ["The relaxed crystal is itself among the listed phases, one from Alexandria.", "No lower state came from starting with parallel spins."]}, "run_times": {"relaxation_and_ground_state": ["The learned potential PET-MAD, first guess at the structure, which DFT may not use (8 atoms): 20 s on 4 vCPUs (AMD EPYC).", "r²SCAN single point, 5 runs (8 atoms): from 10 s (288 k-points, light settings) to 20 s (640 k-points) on 4 vCPUs (AMD EPYC), summing to 75 s.", "r²SCAN relaxation (8 atoms, 288 k-points, 5 steps): 19 s on 4 vCPUs (AMD EPYC).", "r²SCAN relaxation (8 atoms, 640 k-points, 6 steps): 13 s on 16 vCPUs (AMD EPYC).", "r²SCAN single point with band energies (8 atoms, 392 k-points, bands at 148 k-points): 36 s on 4 vCPUs (AMD EPYC).", "r²SCAN single point with density of states (8 atoms, 150 k-points, 1,200-point k-mesh for the density of states): 23 s on 4 vCPUs (AMD EPYC).", "r²SCAN+SOC single point with density of states (8 atoms, 150 k-points, 1,200-point k-mesh for the density of states): 23 s on 16 vCPUs (AMD EPYC).", "Together these used 21 vCPU-minutes."]}}